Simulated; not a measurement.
{"formula": "Ba2PaOsO8", "space_group": "P-1", "property": "refractive index and optical absorption", "method": {"name": "r²SCAN by independent particles, moved to HSE06's gap, without excitons, local fields, phonons or spin–orbit coupling", "program": "dft", "known_error": "We have no test on magnets, and in our tests on 54 other crystals with direct gaps over 1.2 eV, it missed the refractive index measured below the gap by 3% on average."}, "notes": ["Spin–orbit coupling, which is left out, may change the gap and this spectrum.", "The onsets share the error of HSE06's gap. In our one test on a magnet of a 4d or 5d metal HSE06's gap was about 2 eV wider than the measured one, and in 44 magnetic insulators of 3d metals it missed by 0.7 eV on average.", "The remaining notes are on the crystal's structure and ground state.", "Few compounds of Pa have been made, so a missing competing phase is likelier than usual.", "The magnetic orders were compared without spin–orbit coupling, which is strong on Os, and can change which is lowest.", "r²SCAN can choose the wrong magnetic order, or give one to a crystal that really has none."], "caution": "Some of these results are doubtful; see the notes after them.", "structure": {"cell": {"a": 5.85, "b": 6.482, "c": 6.634, "alpha": 75.14, "beta": 76.24, "gamma": 68.86}, "sites": [["Ba", "2i", 0.3917, 0.343, 0.3142], ["Pa", "1a", 0, 0, 0], ["Os", "1b", 0, 0, 0.5], ["O", "2i", 0.189, 0.0759, 0.2277], ["O", "2i", 0.2088, 0.0607, 0.6523], ["O", "2i", 0.1968, 0.7098, 0.5209], ["O", "2i", 0.242, 0.6945, 0.0199]], "relaxed_in": "r²SCAN", "starting_structure": "a calculated one from the Alexandria database"}, "values": {"refractive_index_at_long_wavelengths": 2.12, "electronic_permittivity": 4.51, "refractive_index_at_589_nm": 3.24, "refractive_index_at_589_nm_by_polarisation": {"at 35° from b": 2.04, "at 54° from a": 2.29, "along c": 5.38}, "birefringence_at_long_wavelengths": 0.384, "birefringence_at_589_nm": 3.347, "abbe_number": null, "onset_of_direct_absorption_at_1_per_μm_eV": 1.95, "onset_above_band_gap_eV": 0.31, "onset_of_direct_absorption_at_10_per_μm_eV": 2.1, "direct_absorption_at_589_nm_per_μm": 11, "efficiency_of_an_ideal_solar_cell_0.5_μm_thick_by_direct_absorption_percent": 15.5}, "ground_state": {"method": "r²SCAN", "program": "dft", "energy_above_hull_meV_per_atom": 79, "magnetic_order": "antiferromagnetic"}, "notes_on_the_results": {"notes": ["Every transition is moved up by 1.16 eV, which makes the least direct gap 1.69 eV, as in HSE06. The band gap in HSE06 is 1.65 eV, and without phonons nothing is absorbed between the two.", "The transition across r²SCAN's least direct gap is forbidden or nearly so: its Kane energy 2|p|²/m is under 0.01 eV. The first transition at that point whose mean Kane energy is 1 eV or more lies 3.01 eV higher.", "Some polarisation reaches 1 per μm at 1.93 eV, and each has done so by 2.11 eV. But they don't all reach it at once until 2.87 eV.", "Up to 9 eV, the mean ε₂, smoothed by 0.1 eV, has 5 peaks, of which the lowest in energy and the most prominent are 4.2 at 2.2 eV, 5.2 at 4.3 eV, 1.9 at 6.0 eV and 3.7 at 8.6 eV.", "Light of 589 nm lies above the direct gap, so the index there is the real part of a complex one, which we haven't tested and which can change fast with the wavelength. The mean index doesn't rise from 656 nm to 486, where it is 2.43 and 2.00, so it has no Abbe number.", "The mean indices, the absorption, its onsets and the efficiency are from n and k averaged over the three principal polarisations, whose permittivities are the eigenvalues of the complex tensor. The electronic permittivity is the mean of those eigenvalues in the static limit, and so needn't be the mean index squared. At 589 nm the three polarisations have indices of 2.04, 2.29 and 5.38, and coefficients 4πk/λ of 1.9, 1.1 and 29 per μm. The onsets that are given for single polarisations are for linear ones, which needn't be these. Where the polarisations differ much, a real film or powder can be far from their mean, depending on its grains' size and orientation.", "Sunlight (AM1.5G) offers 24.2 mA/cm² above the band gap of 1.65 eV, of which a film 500 nm thick on a mirror, with no reflection at its front, absorbs 12.7. With only the radiative loss of a perfect absorber with that gap, a film's efficiency would be 15.5%. That is as uncertain as the absorption near the edge.", "At photon energies where a polarisation has a negative ε₁ and an ε₂ under 0.05, it reflects light and hardly absorbs it, so its k counts as zero in the absorption, the onsets and the efficiency.", "The shift exceeds the gap that it corrects, so the strength of the absorption near the edge is uncertain. Where that absorption is strong, the index is uncertain too, even at long wavelengths. In a magnet one shift for all transitions is crude, and those within an ion's own shell, which colour many such crystals, are missing. With Pa, spin–orbit coupling could lower the edge by anything from almost nothing to about 1.2 eV, and no value from this spectrum is corrected for that. If p, d or f levels of Pa and Os form a band edge, spin–orbit coupling mixes them, which can brighten a weak or forbidden transition, though not one that parity forbids, and can shrink the spread between polarisations. r²SCAN misplaces the f levels of Pa, so the transitions from or to them are unreliable.", "HSE06 can hold up moments and open a false gap in a compound of a 4d or 5d metal that is really a metal, as many ruthenates and molybdates are.", "The remaining notes are on the crystal's structure and ground state.", "Without a U, the gap in r²SCAN of a compound with moments on an open d shell can be several times too narrow."]}, "run_times": {"this_property": ["HSE06 single point with band energies (24 atoms, 18 k-points, bands at 6 k-points, spin-polarised): 10 min on 16 vCPUs (Intel Xeon).", "r²SCAN single point with independent-particle optics, 2 runs (24 atoms, 96 k-points, spin-polarised): 58 s (1 k-point for the optics, 87 empty bands) and 65 min (142 empty bands, k·p interpolation between the k-points) on 16 vCPUs (Intel Xeon).", "Together these used 20 vCPU-hours."]}}